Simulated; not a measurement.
{"formula": "C4H4Li2O6", "space_group": "P2_1/c", "property": "band gap under pressure", "method": {"name": "r²SCAN+rVV10, from cells of slightly less and more volume with the shape and atoms relaxed, at 0 K", "program": "dft", "known_error": "In our tests of r²SCAN on nine mostly stiff crystals without moments, the gap's dE/d ln V was on average 1.0 eV from the measured one and its dE/dP 7 meV per GPa, though a soft crystal's error per GPa can be many times that."}, "notes": ["The remaining notes are on the crystal's structure and ground state.", "The gap in r²SCAN+rVV10 is typically 20 to 30% too narrow, by our tests."], "values": {"gap_slope_with_pressure_meV_per_GPa": -33.8, "gap_slope_with_log_volume_eV": 1.07, "least_direct_gap_slope_with_log_volume_eV": 1.01, "hydrostatic_bulk_modulus_GPa": 31.7}, "structure": {"cell": {"a": 6.453, "b": 4.979, "c": 8.783, "beta": 95.48}, "sites": [["Li", "4e", 0.1264, 0.1576, 0.2645], ["H", "4e", 0.3069, 0.1595, 0.5464], ["H", "4e", 0.4531, 0.6867, 0.6308], ["C", "4e", 0.2404, 0.6653, 0.4274], ["C", "4e", 0.4048, 0.5382, 0.5426], ["O", "4e", 0.125, 0.5123, 0.3426], ["O", "4e", 0.233, 0.5826, 0.9204], ["O", "4e", 0.3306, 0.1876, 0.1181]], "relaxed_in": "r²SCAN+rVV10", "starting_structure": "a measured one from the Crystallography Open Database"}, "ground_state": {"method": "r²SCAN+rVV10", "program": "dft", "energy_above_hull_meV_per_atom": 124, "band_gap_eV": 4.39, "magnetic_order": "none"}, "notes_on_the_results": {"notes": ["With 2% less and more volume (steps of 0.02 in ln V), and the shape and atoms relaxed, the pressure changes by +0.68 and −0.59 GPa, which is a bulk modulus of 31.7 GPa. Each 1% of volume changes a by 0.31%, b by 0.06% and c by 0.66%, and the angles too.", "The r²SCAN+rVV10 gap changes by −20 meV when squeezed and by +23 meV when stretched, so dE/d ln V is 1.07 eV and dE/dP is −33.8 meV per GPa.", "The least direct gap changes by −19 meV when squeezed and by +22 meV when stretched, so its dE/d ln V is 1.01 eV and its dE/dP is −31.9 meV per GPa."]}, "run_times": {"this_property": ["r²SCAN+rVV10 relaxation in a fixed cell, 9 runs (32 atoms, 150 k-points): from 16 s (7 steps) to 38 s (5 steps) on 16 vCPUs, summing to 4.1 min.", "r²SCAN+rVV10 single point with band energies, 3 runs (32 atoms, 36 k-points, bands at 61 k-points): 6 to 10 s each on 16 vCPUs, summing to 23 s.", "Together these used 71 vCPU-minutes."]}}